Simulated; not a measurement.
{"formula": "CuMn3Br8", "space_group": "C2/m", "property": "one free layer's structure and bands, and the energy to peel it off the crystal", "method": {"name": "r²SCAN+U+rVV10 (U = 1.7 eV on Mn), with HSE06 for the gap that is marked so", "program": "dft", "known_error": "Layers with moments or a Hubbard U are all but untested against measurement, and in our tests of r²SCAN+rVV10 on others its exfoliation energies lay within the wide scatter of measurements for three crystals and 35% under the one measurement for a fourth, the gaps of 11 monolayers were on average a fifth narrower than tunnelling spectra give on a substrate (which itself narrows them), and the ionisation energies of three dichalcogenides were within 0.15 eV of the usual values on a substrate, so that with the narrow gaps their affinities came out 0.4 to 0.6 eV too large, while wide-gap BN's ionisation energy was 1.5 eV too small. Those tests were all without HSE06."}, "notes": ["The gap is called direct or indirect in the zone of the layer's magnetic cell.", "X lies along the layer's a, and Y along its b.", "The layer's gap and levels depend on the Hubbard U, and on the program: in our tests on three such layers, two programs' gaps differed by 0.03 to 0.5 eV.", "The layer's values leave out spin–orbit coupling.", "The free layer keeps the order of spins that it has within the crystal, and no other was tried.", "The crystal's spins or orbitals distort it. The bulk structure given here averages that out, but the layer keeps it, and its strain and contacts are counted from the distorted crystal.", "The shortest contact between the crystal's layers is Br–Br.", "The layer was relaxed with about 14 Å of vacuum between its images, keeping its symmetry, and wasn't tested for distortions or unstable vibrations. Its cell is converged to about 0.3% by its stress, with any steps made between relaxations in fixed cells.", "The space group and the ground state are the bulk crystal's, as are the sizes of the errors in the later notes, though their warnings about the method hold for the layer too.", "The remaining notes are on the crystal's structure and ground state.", "r²SCAN binds monovalent Cu in halides too weakly against divalent Cu and the metal, by 0.3 to 0.5 eV for each Cu atom in our tests against measurement. So it makes the real CuCl, CuBr and CuI unstable, and halides with less Cu too stable.", "r²SCAN+U+rVV10 can choose the wrong magnetic order, or give one to a crystal that really has none."], "caution": "Some of these results are doubtful; see the notes after them.", "values": {"exfoliation_energy_meV_per_Å2": 13.2, "exfoliation_energy_meV_per_atom": 56, "layer_band_gap_eV": 0.33, "layer_gap_is_direct": null, "layer_least_direct_gap_eV": 0.33, "layer_least_direct_gap_at": "Y", "layer_band_gap_hse06_eV": 1.48, "layer_ionisation_energy_eV": 6.73, "layer_electron_affinity_eV": 6.4, "layer_magnetic_order": "antiferromagnetic", "layer_thickness_between_outermost_nuclei_Å": 3.08, "layer_strain_when_freed_percent": 0.0, "layer_spacing_in_the_crystal_Å": 6.22, "shortest_contact_between_layers_Å": 3.82}, "structure": {"free_layer": {"layer_group_in_its_standard_setting": "c2/m11", "cell": {"a": 7.724, "b": 13.078, "gamma": 90.0}, "columns": ["element", "x", "y", "height_Å", "moment_within_its_sphere_μB"], "atoms": [["Cu", 0.0, 0.5, 0.0, 0.52], ["Cu", 0.5, 0.0, 0.0, -0.52], ["Mn", 0.2501, 0.249, -0.001, -4.53], ["Mn", 0.7501, 0.749, -0.001, 4.53], ["Mn", 0.0001, 0.0, 0.0, 4.55], ["Mn", 0.5001, 0.5, 0.0, -4.55], ["Mn", 0.2501, 0.751, 0.001, -4.53], ["Mn", 0.7501, 0.251, 0.001, 4.53], ["Br", 0.4998, 0.3318, -1.538, -0.02], ["Br", 0.9998, 0.8318, -1.538, 0.02], ["Br", 0.2494, 0.0841, -1.518, -0.04], ["Br", 0.7494, 0.5841, -1.518, 0.04], ["Br", 0.2513, 0.5849, -1.511, -0.01], ["Br", 0.7513, 0.0849, -1.511, 0.01], ["Br", 0.0004, 0.3494, -1.44, 0.09], ["Br", 0.5004, 0.8494, -1.44, -0.09], ["Br", 0.0004, 0.6506, 1.44, 0.09], ["Br", 0.5004, 0.1506, 1.44, -0.09], ["Br", 0.2513, 0.4151, 1.511, -0.01], ["Br", 0.7513, 0.9151, 1.511, 0.01], ["Br", 0.2494, 0.9159, 1.518, -0.04], ["Br", 0.7494, 0.4159, 1.518, 0.04], ["Br", 0.4998, 0.6682, 1.538, -0.02], ["Br", 0.9998, 0.1682, 1.538, 0.02]], "relaxed_in": "r²SCAN+U+rVV10 (U = 1.7 eV on Mn)"}, "bulk_crystal": {"cell": {"a": 13.078, "b": 7.724, "c": 7.702, "beta": 126.17}, "sites": [["Cu", "2a", 0, 0, 0], ["Mn", "2b", 0, 0.5, 0], ["Mn", "4e", 0.25, 0.25, 0], ["Br", "4i", 0.231, 0, 0.2319], ["Br", "4i", 0.2463, 0, 0.7545], ["Br", "8j", -0.0003, 0.2514, 0.7563]], "relaxed_in": "r²SCAN+U+rVV10 (U = 1.7 eV on Mn)", "starting_structure": "a calculated one from the Alexandria database"}}, "ground_state": {"method": "r²SCAN+U+rVV10", "program": "dft", "energy_above_hull_meV_per_atom": 23, "magnetic_order": "antiferromagnetic"}, "notes_on_the_results": {"notes": ["The layer's gap comes out indirect, with its valence top at Γ and its conduction bottom at Y, but by under 0.1 eV, too little for the method to settle.", "In HSE06, by the DFT code, at the same positions and without spin–orbit coupling, the layer's gap is 1.48 eV. The crystal's gap in HSE06 is 1.36 eV.", "The cell given is the layer's magnetic one, with 2 times the area of its chemical cell.", "Its electrons with a Hubbard U keep the orbitals that they fill in the crystal.", "The remaining notes are on the crystal's structure and ground state.", "In its magnetic order, a distortion shifts atoms by up to 0.01 Å, which is averaged out in the structure that is given.", "The crystal has moments on Cu, which has no U, and in our tests on such compounds so narrow a gap in r²SCAN+U+rVV10 was typically a seventh of HSE06's."]}, "run_times": {"this_property": ["r²SCAN+U+rVV10 single point, 9 runs (24 atoms, spin-polarised): from 26 s to 39 s (both of those: 72 k-points) on 16 vCPUs (AMD EPYC), summing to 4.8 min.", "r²SCAN+U+rVV10 relaxation in a fixed cell, 3 runs (24 atoms, 12 k-points, spin-polarised, cell with vacuum): from 54 s (5 steps) to 68 s (6 steps) on 16 vCPUs (AMD EPYC), summing to 3.0 min.", "r²SCAN+U+rVV10 single point with band energies, 2 runs (24 atoms, 12 k-points, spin-polarised, cell with vacuum): 2.1 min (bands at 41 k-points) and 2.5 min (bands at 48 k-points) on 16 vCPUs (AMD EPYC).", "HSE06 single point with band energies (24 atoms, 4 k-points, bands at 4 k-points, spin-polarised, cell with vacuum): 5.2 min on 32 vCPUs (Intel Xeon).", "HSE06 single point with band energies (24 atoms, 12 k-points, bands at 1 k-point, spin-polarised): 62 s on 16 vCPUs (AMD EPYC).", "Together these used 6.4 vCPU-hours."]}}